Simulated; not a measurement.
{"formula": "NbFe6Al6", "space_group": "Immm", "property": "orbital make-up of the electronic states", "method": {"name": "r²SCAN, with Löwdin's projections of the states", "program": "our DFT code", "known_error": "In our tests on 61 crystals, our DFT code and VASP agreed within 0.05 eV on a centre and 1 point on a share nine times in ten, but another choice of orbitals often changes a share by 10 to 60% of itself, and typically moves a centre by 0.1 eV, or by 0.3 for an early metal's d and 0.7 for a metal's p."}, "notes": ["Our DFT code projects the states on free atoms' orbitals, made orthogonal by Löwdin's method, and our own script averages over energy, so counts and shares are approximate.", "A shell's centre is the mean energy of the middle 80% of its filled states, over all its element's atoms, and its marks are the means around their 10% and 90% points. Its count includes its share of the bonds, so a formally empty shell has one too.", "Energies are from the Fermi level, and states are counted down to −12 eV, or −17 for Nb 4d and Al 3p. A shell may have gaps between its marks, so its centre is a mean and needn't be a level. Weight in a distant band can pull a mark far out, and the centre too.", "Densities of states are of both spins, and are converged to about 5%, except beside narrow peaks and in dips. Those at the Fermi level are averaged over about 0.1 eV, so beside a steep edge they take in its tail.", "The rest of the states lies in shells that aren't named, such as most elements' outer s, or in no orbital, as between the atoms. Most metals' empty p shells aren't projected on, so their neighbours' counts and shares take in part of that weight.", "The remaining notes are on the crystal's structure and ground state.", "r²SCAN puts the magnetic metals Cr, Fe and Co too low in energy beside many of their compounds, so one that has been made can seem unstable, most of all where that element is among its competing phases.", "r²SCAN can give a metal moments that are too large, or that the real one lacks, and can choose the wrong order."], "caution": "The crystal's structure or ground state is in some doubt; see the notes after the results.", "structure": {"cell": {"a": 4.904, "b": 8.433, "c": 8.436}, "sites": [["Nb", "2a", 0, 0, 0], ["Fe", "4h", 0, 0.257, 0.5], ["Fe", "8k", 0.25, 0.25, 0.25], ["Al", "4g", 0, 0.3304, 0], ["Al", "4i", 0, 0, 0.3396], ["Al", "4j", 0.5, 0, 0.1757]], "relaxed_in": "r²SCAN", "starting_structure": "a calculated one from the Alexandria database"}, "values": {"filled_shells": {"Nb 4d": {"electrons_per_atom": 4.5, "centre_eV": -2.27, "lower_mark_eV": -5.3, "upper_mark_eV": -0.5}, "Fe 3d": {"electrons_per_atom": 6.8, "centre_eV": -2.5, "lower_mark_eV": -4.4, "upper_mark_eV": -0.9}, "Al 3p": {"electrons_per_atom": 2.3, "centre_eV": -3.67, "lower_mark_eV": -7.5, "upper_mark_eV": -1.0}}, "states_at_the_fermi_level_per_eV_per_atom": 0.59, "mean_states_per_eV_per_atom_in_ranges_from_the_fermi_level": {"−1.5 to 0 eV": 0.7, "−0.3 to 0 eV": 0.47, "0 to 0.3 eV": 0.59, "0 to 1.5 eV": 0.59}, "shares_at_the_fermi_level_percent": {"Fe 3d": 60, "Nb 4d": 19, "Al 3p": 15, "the rest": 6}, "states_at_the_fermi_level_per_eV_per_atom_of_its_element": {"Nb 4d": 1.48, "Fe 3d": 0.76, "Al 3p": 0.19}}, "ground_state": {"method": "r²SCAN", "program": "our DFT code", "energy_above_hull_meV_per_atom": 33, "magnetic_order": "ferromagnetic", "kind_of_order_is_decided_in_this_method": false}, "notes_on_the_results": {"notes": ["Within 1.5 eV of the Fermi level the density of states, per eV and atom and averaged over about 0.1 eV, is highest (1.33) at the lower end of that range. Within 1.5 eV of the Fermi level it is lowest (0.35) at −0.40 eV.", "The remaining notes are on the crystal's structure and ground state.", "The magnetic order is undecided, since the lowest states are too close to rank with confidence."]}, "run_times": {"this_property": ["Our DFT code, r²SCAN single point with density of states (13 atoms, 9×9×9 k-mesh, 16×16×16 k-mesh for the density of states, spin-polarised): 2.0 min on 16 vCPUs (AMD EPYC)."]}}